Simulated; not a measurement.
{"formula": "BaCuMgSe3", "space_group": "Cmcm", "property": "plasma frequency and Fermi velocity", "method": {"name": "r²SCAN", "program": "The DFT code and BoltzTraP2 26.3.1", "known_error": "In our tests on 28 metals, its plasma frequencies missed the measured ones by 13% in the median and were mostly too high, most of all in the magnets Fe and FeSn, at 1.7 and 2.6 times the measured."}, "notes": ["BoltzTraP2 interpolated the bands from 898 irreducible k-points. The sums over the Fermi surface are at 300 K, without spin–orbit coupling. The plasma frequency is Drude's, unscreened. All electrons are taken to have one mean free path λ, which isn't calculated. Correlations that make electrons heavier are left out."], "structure": {"cell": {"a": 4.118, "b": 13.56, "c": 10.428}, "sites": [["Ba", "4c", 0, 0.2506, 0.25], ["Cu", "4c", 0, 0.5359, 0.25], ["Mg", "4a", 0, 0, 0], ["Se", "4c", 0, 0.9433, 0.25], ["Se", "8f", 0, 0.3681, 0.5549]], "relaxed_in": "r²SCAN", "starting_structure": "a calculated one from the Alexandria database"}, "values": {"plasma_frequency_eV": 1.87, "rms_fermi_velocity_1e5_m_per_s": 2.2, "resistivity_times_mean_free_path_1e-16_ohm_m2": 32.6, "lowest_plasma_frequency_eV": 1.33, "highest_plasma_frequency_eV": 2.51, "resistivity_times_mean_free_path_along_best_axis_1e-16_ohm_m2": 18.4, "resistivity_times_mean_free_path_along_worst_axis_1e-16_ohm_m2": 61.7}, "ground_state": {"method": "r²SCAN", "program": "dft", "energy_above_hull_meV_per_atom": 71, "magnetic_order": "none"}, "notes_on_the_results": {"notes": ["The plasma frequency is 2.51 eV along a, 1.54 along b and 1.33 along c, with a root mean square of 1.87. On their own k-mesh, these sums have 0.67 states per eV and atom at the Fermi level.", "The resistivity times λ is 18.4 × 10⁻¹⁶ Ω m² along a, 46.7 along b and 61.7 along c, with a harmonic mean of 32.6."]}, "run_times": {"this_property": ["r²SCAN single point with band energies, 7 runs (12 atoms, 160 k-points): from 12 s (bands at 66 k-points) to 43 s (bands at 898 k-points) on 16 vCPUs (AMD EPYC), summing to 3.1 min.", "BoltzTraP2, band interpolation and Boltzmann transport, 4 runs (12 atoms, 7 bands): from 2 s (66 irreducible k-points) to 6 s (898 irreducible k-points) on 4 vCPUs (AMD EPYC), summing to 13 s.", "Together these used 50 vCPU-minutes."]}}